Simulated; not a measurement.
{"material": "Lu3Pd2Ga9", "space_group": "Immm (71)", "method": "Plane-wave PAW DFT in our DFT code, on a perfect, fully ordered crystal, which may really be disordered, or stable only at another pressure or temperature. The main method, r²SCAN, relaxed it at 0 K within its space group, and searched its primitive cell for a lower electronic or magnetic state. Its Fermi surface is in r²SCAN, PBEsol, LAK (the meta-GGA of Lebeda, Aschebrock and Kümmel), HSE06 and r²SCAN with spin–orbit coupling, all from that structure and any moments, with no further search. Spin–orbit coupling is left out unless it's named. The interpolated bands were cut into sheets at a row of energies, for a thermal mean at 295 K, and Chambers's formula was summed over the electrons' semiclassical orbits on them, without magnetic breakdown. Except in any section on phonons, the scattering isn't calculated. Every state is assumed to have either the same mean free path λ or the same relaxation time, whose size then cancels from the weak-field Hall coefficient. In r²SCAN with spin–orbit coupling the sheets are the program's coarser ones, since the run with the usual ones failed. The Hall tensors for assumed scattering in r²SCAN with spin–orbit coupling, at 295 K, and any bands' parts of them, come instead from further runs, in which our own code summed the weak-field limit of Chambers's formula over the sheets' triangles, with no orbits. Those sheets were cut at the usual accuracy, though in r²SCAN with spin–orbit coupling without the program's optional refinement.", "definitions": "The Hall tensor R is that of E = (R B) × J, and is negative for electrons. Its mean is a third of its trace. The Hall density is 1/|eR|, from that mean, and counts the carriers only for a single round pocket. ρλ is the resistivity times an equal path, and its mean is that of the mean conductivity. The Hall mobility is the size of the mean R over the mean resistivity, so in an anisotropic metal it mixes directions. It's left out where the anisotropy is extreme, or puts it above the mobility for every choice of axes. The ballistic conductance is per area of the named plane. x lies along a, y in the plane of a and b, and z at right angles to both.", "tests": "Our tests, as shares of a Hall tensor's largest component (or of 0.5e-10 m³/C, if that is more), for assumed scattering: in the main method, finer meshes and sheets moved about 4,000 metals' tensors at 0 K by a median 0.3%, about one in 100 by over 10%, and the worst by 56%. Our own sum over the triangles stands in for the orbits where the usual sheets failed, where ρλ differs over tenfold between directions, or where the tensors at 0 and 295 K lie very far apart. In PBEsol, VASP with BoltzTraP2 repeated 131 cells of up to 8 atoms within a median 2.5% for equal paths and 5% for equal times, though a tenth were over about 20% off, and the worst 73%. The finer settings moved the mean transverse magnetoresistance at 100 T nm by a median 0.3% of itself and up to 20%, where it's over 0.001%. HSE06's k-mesh is twice as coarse as the others', and neither it nor the phonons' meshes were tested.", "lab_check": "Our Hall coefficients missed their lab check, which was fixed beforehand for equal paths. In 15 nonmagnetic compounds at room temperature, two of them silicides and none an aluminide, the main method's differed from the measured ones by a median 59%, with one sign wrong, and 5 of 14 elements' signs were wrong too. For equal times the compounds' differed by 57%, with no sign wrong. With the phonons' own scattering they differed by 39%, with no sign wrong, in the 14 that gave a value. Most of the measurements are of films or were read off figures, and three doubtful ones were left out. Other studies of three of our worst misses, which we looked for only afterwards, differ from those used by up to tenfold and lie nearer to ours, so these figures may overstate our errors up to twofold.", "doubts": ["Some of these results are doubtful; see the notes after them."], "with_the_phonons'_scattering": "Its phonons weren't calculated, so its stability is unchecked too.", "Hall_coefficient_at_295_K_for_assumed_scattering_1e-10_m3_C": {"r²SCAN": {"equal_mean_free_paths": {"field along a": 5.09, "field along b": -2.19, "field along c": 0.554, "mean": 1.15}, "equal_relaxation_times": {"field along a": 6.03, "field along b": 4.58, "field along c": 5.1, "mean": 5.24}}, "PBEsol": {"equal_mean_free_paths": {"field along a": 2.0, "field along b": -4.63, "field along c": 2.6, "mean": -0.009}, "equal_relaxation_times": {"field along a": 4.77, "field along b": 1.69, "field along c": 6.61, "mean": 4.36}}, "LAK": {"equal_mean_free_paths": {"field along a": 6.72, "field along b": -3.68, "field along c": -0.394, "mean": 0.881}, "equal_relaxation_times": {"field along a": 8.18, "field along b": 6.11, "field along c": 4.64, "mean": 6.31}}, "HSE06": {"equal_mean_free_paths": {"field along a": 6.76, "field along b": -2.3, "field along c": -5.14, "mean": -0.225}, "equal_relaxation_times": {"field along a": 7.69, "field along b": 6.08, "field along c": 1.3, "mean": 5.02}}, "r²SCAN with spin–orbit coupling": {"equal_mean_free_paths": {"field along a": 5.52, "field along b": -2.28, "field along c": 0.787, "mean": 1.34}, "equal_relaxation_times": {"field along a": 6.41, "field along b": 4.38, "field along c": 5.79, "mean": 5.52}}}, "its_mean_for_equal_paths": {"sign": "The methods disagree on its sign.", "range_across_methods_1e-10_m3_C": 1.56, "as_percent_of_their_mean_size": 220.0, "equal_times_give_the_opposite_sign_in": ["HSE06"]}, "from_that_mean": {"r²SCAN": {"sign": "as of holes", "Hall_density_1e22_per_cm3": 5.42, "Hall_density_per_atom": 0.941, "Hall_mobility_for_each_nm_of_path_cm2_V_s": 0.321}, "LAK": {"sign": "as of holes", "Hall_density_1e22_per_cm3": 7.08, "Hall_density_per_atom": 1.23, "Hall_mobility_for_each_nm_of_path_cm2_V_s": 0.237}, "r²SCAN with spin–orbit coupling": {"sign": "as of holes", "Hall_density_1e22_per_cm3": 4.65, "Hall_density_per_atom": 0.807, "Hall_mobility_for_each_nm_of_path_cm2_V_s": 0.372}}, "by_band_in_r²SCAN_for_equal_paths": {"about": "The bands near the Fermi level, upwards in energy, but for those with next to no part. Two that a screw axis sticks together on a face of the zone count as one.", "bands": [{"percent_of_the_conductivity": 1.2, "part_of_the_mean_Hall_coefficient_1e-10_m3_C": 1.45}, {"percent_of_the_conductivity": 50.1, "part_of_the_mean_Hall_coefficient_1e-10_m3_C": 14.8}, {"percent_of_the_conductivity": 48.7, "part_of_the_mean_Hall_coefficient_1e-10_m3_C": -15.1}]}, "magnetoresistance": {"about": "The rise of the resistivity in a field, in % and to no finer than 0.001, for equal paths. It depends only on the field times the path. A mean is over fields and currents along x, y and z. These values have no lab check.", "transverse_mean": {"r²SCAN": {"100 T nm": 3.6, "1000 T nm": 82.0}, "PBEsol": {"100 T nm": 3.7, "1000 T nm": 80.0}, "LAK": {"100 T nm": 3.6, "1000 T nm": 81.0}, "HSE06": {"100 T nm": 3.6, "1000 T nm": 84.0}, "r²SCAN with spin–orbit coupling": {"100 T nm": 3.4, "1000 T nm": 81.0}}, "longitudinal_mean": {"r²SCAN": {"100 T nm": 1.4, "1000 T nm": 19.0}, "PBEsol": {"100 T nm": 1.4, "1000 T nm": 20.0}, "LAK": {"100 T nm": 1.4, "1000 T nm": 19.0}, "HSE06": {"100 T nm": 1.3, "1000 T nm": 17.0}, "r²SCAN with spin–orbit coupling": {"100 T nm": 1.3, "1000 T nm": 18.0}}, "in_r²SCAN_at_100_T_nm": {"field along x": {"current along x": 1.1, "current along y": 1.7, "current along z": 2.3}, "field along y": {"current along x": 4.0, "current along y": 1.4, "current along z": 4.3}, "field along z": {"current along x": 4.9, "current along y": 4.3, "current along z": 1.7}}}, "Fermi_surface": {"r²SCAN": {"rho_lambda_1e-16_ohm_m2": {"along a": 30.6, "along b": 36.1, "along c": 43.1, "mean": 35.9}, "mean_speed_1e5_m_s": 6.45, "ballistic_conductance_1e15_S_m2": {"(001)": 0.175, "(100)": 0.226, "(010)": 0.195, "(110)": 0.232, "(101)": 0.221, "(011)": 0.206, "(111)": 0.225}}, "PBEsol": {"rho_lambda_1e-16_ohm_m2": {"along a": 29.9, "along b": 33.4, "along c": 41.0, "mean": 34.2}, "mean_speed_1e5_m_s": 5.99, "ballistic_conductance_1e15_S_m2": {"(001)": 0.183, "(100)": 0.233, "(010)": 0.208, "(110)": 0.241, "(101)": 0.227, "(011)": 0.219, "(111)": 0.234}}, "LAK": {"rho_lambda_1e-16_ohm_m2": {"along a": 31.6, "along b": 37.4, "along c": 44.7, "mean": 37.2}, "mean_speed_1e5_m_s": 6.49, "ballistic_conductance_1e15_S_m2": {"(001)": 0.169, "(100)": 0.221, "(010)": 0.19, "(110)": 0.224, "(101)": 0.215, "(011)": 0.199, "(111)": 0.217}}, "HSE06": {"rho_lambda_1e-16_ohm_m2": {"along a": 32.2, "along b": 39.9, "along c": 45.2, "mean": 38.3}, "mean_speed_1e5_m_s": 7.34, "ballistic_conductance_1e15_S_m2": {"(001)": 0.167, "(100)": 0.216, "(010)": 0.18, "(110)": 0.218, "(101)": 0.211, "(011)": 0.191, "(111)": 0.212}}, "r²SCAN with spin–orbit coupling": {"rho_lambda_1e-16_ohm_m2": {"along a": 30.8, "along b": 36.3, "along c": 43.4, "mean": 36.1}, "mean_speed_1e5_m_s": 6.36, "ballistic_conductance_1e15_S_m2": {"(001)": 0.174, "(100)": 0.225, "(010)": 0.194, "(110)": 0.231, "(101)": 0.22, "(011)": 0.205, "(111)": 0.224}}}, "at_0_K": {"Hall_coefficient_1e-10_m3_C": {"r²SCAN": {"equal_mean_free_paths": {"field along a": 6.46, "field along b": -2.9, "field along c": 0.979, "mean": 1.51}, "equal_relaxation_times": {"field along a": 6.07, "field along b": 4.54, "field along c": 3.99, "mean": 4.87}}}, "largest_change_of_a_component_with_finer_meshes_and_sheets_in_r²SCAN": {"equal_mean_free_paths": {"1e-10_m3_C": 0.02, "percent_of_the_largest_component": 0.3}, "equal_relaxation_times": {"1e-10_m3_C": 0.018, "percent_of_the_largest_component": 0.3}}}, "copper_calculated_likewise": {"Hall_coefficient_at_295_K_1e-10_m3_C": {"with_the_phonons'_scattering": {"r²SCAN": -0.399, "PBEsol": -0.389, "RPBE": -0.477}, "equal_mean_free_paths": {"r²SCAN": -0.357, "PBEsol": -0.358, "LAK": -0.35, "HSE06": -0.375}, "equal_relaxation_times": {"r²SCAN": -0.452, "PBEsol": -0.453, "LAK": -0.444, "HSE06": -0.472}}, "transverse_magnetoresistance_at_100_T_nm_percent": {"r²SCAN": 0.027, "PBEsol": 0.027, "LAK": 0.027, "HSE06": 0.028}}, "structure_in_r²SCAN": {"conventional_cell": {"lengths_A": [4.2041, 9.4087, 12.2844], "angles_deg": [90.0, 90.0, 90.0]}, "primitive_vectors_A": [[-2.102, 4.7044, 6.1422], [2.102, -4.7044, 6.1422], [2.102, 4.7044, -6.1422]], "fractional_sites": [["Lu", 0.0, 0.0, 0.0], ["Lu", 0.3014, 0.3014, 0.0], ["Lu", 0.6986, 0.6986, 0.0], ["Pd", 0.6861, 0.5, 0.1861], ["Pd", 0.3139, 0.5, 0.8139], ["Ga", 0.5, 0.0, 0.5], ["Ga", 0.4204, 0.1381, 0.2823], ["Ga", 0.8558, 0.1381, 0.7177], ["Ga", 0.1442, 0.8619, 0.2823], ["Ga", 0.5796, 0.8619, 0.7177], ["Ga", 0.7127, 0.3442, 0.3685], ["Ga", 0.9757, 0.3442, 0.6315], ["Ga", 0.0243, 0.6558, 0.3685], ["Ga", 0.2873, 0.6558, 0.6315]]}, "notes_on_the_results": {"doubts": ["For a field along at least one axis, the Hall coefficient's sign depends on the scattering.", "In r²SCAN its bands' parts of the mean Hall coefficient for equal paths nearly cancel, so unequal scattering could change even its sign."]}, "run_times": ["relaxation of the crystal in our DFT code, with no result as it ran out of memory: 201 s on 32 vCPUs (AMD EPYC).", "relaxation of the crystal in our DFT code, with no result as it ran out of memory: 2,113 s on 60 vCPUs (AMD EPYC).", "r²SCAN relaxation of the crystal, with a search for lower electronic states, in our DFT code (14 atoms): 165 s on 32 vCPUs (AMD EPYC).", "r²SCAN Fermi sheets at 295 K, with their orbits in a magnetic field, in our DFT code (14 atoms): 784 s on 16 vCPUs (AMD EPYC 9755).", "r²SCAN Fermi sheets at 0 K, with their orbits in a magnetic field, in our DFT code, 2 runs (14 atoms): 156 to 556 s each on 16 vCPUs (Intel Xeon).", "PBEsol Fermi sheets at 295 K, with their orbits in a magnetic field, in our DFT code (14 atoms): 303 s on 16 vCPUs (Intel Xeon).", "LAK Fermi sheets at 295 K, with their orbits in a magnetic field, in our DFT code (14 atoms): 251 s on 16 vCPUs (AMD EPYC).", "HSE06 Fermi sheets at 295 K, with their orbits in a magnetic field, in our DFT code (14 atoms): 1,685 s on 16 vCPUs (Intel Xeon).", "r²SCAN with spin–orbit coupling Fermi sheets at 295 K, with their orbits in a magnetic field, in our DFT code, in which at least one calculation stopped for want of memory, 2 runs: 447 to 464 s each on 16 vCPUs (AMD EPYC 9755, Intel Xeon).", "r²SCAN with spin–orbit coupling Fermi sheets at 295 K, with their orbits in a magnetic field, in our DFT code (14 atoms): 211 s on 32 vCPUs (AMD EPYC).", "r²SCAN with spin–orbit coupling Fermi sheets at 295 K, for the sum over their triangles, in our DFT code, in which at least one calculation stopped for want of memory: 420 s on 16 vCPUs (Intel Xeon).", "r²SCAN with spin–orbit coupling Fermi sheets at 295 K, for the sum over their triangles, in our DFT code (14 atoms): 290 s on 32 vCPUs (AMD EPYC)."]}